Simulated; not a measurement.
{"title": "Electromigration barriers: the Lu adatom on Al2Lu(111)", "crystal": {"formula": "Al2Lu", "structure": "C15", "space group": "Fd-3m (227)", "r²SCAN conventional cell's edges in Å, and its angles": [7.704, 7.704, 7.704, 90.0, 90.0, 90.0]}, "face": "An ideal cut, bare and relaxed, with no search for a reconstruction or segregation. It has Al outermost. Of this plane's 4 ideal cuts it's the lowest in r²SCAN, at the exact composition. Of the 5 densest lattice planes that were compared, this has the lowest r²SCAN surface energy, as the mean of a cut's two sides. Those cuts are all between whole layers. A face with only part of its top layer wasn't among them, and can be lower.", "method": "Plane-wave PAW DFT, in a periodic slab of 60 atoms, 8.9 Å thick, with its lowest layers held, about 15 Å of vacuum and a dipole correction, at the perfect crystal's lattice at 0 K, with no spin–orbit coupling or zero-point energy. The learned potential PET-MAD proposed the starting structures, and gives none of the values. Structures and vibrations are r²SCAN's, without spin, with 0.25 eV of Gaussian smearing and k-points about 0.19 Å⁻¹ apart. Energies are single points on an interpolated mesh that is twice as fine, extrapolated from 0.15 eV of smearing to none, each with a search for lower electronic and magnetic states at 0.33 Å⁻¹. PBEsol and RPBE take those structures, scaled to their own volumes of the crystal. The smooth cutoff's middle is 360 eV in r²SCAN and 360 eV in the others. The vibrations of the saddle of hop 2 were run separately, in 2 minutes on an H100, and aren't among its listed runs.", "lab_check": "This method missed its lab check. The main method differed from 11 measured barriers of a metal's own adatom, on faces of Al, Cu, Ir, Rh and W, by 22% on average (9 too high), and gave no value for 1 more. Our limit for passing is 20%. Vacancies, formation energies and compounds' faces are unchecked.", "our_tests": "In r²SCAN, on pure metals, larger slabs moved 47 defects' easiest barriers on average by 5% of their mean size (0.29 eV at most, and 8 by over 10%), their formation energies by 10% (0.22 eV, and 22), and 39 activation energies by 4% (0.28 eV, and 7). Denser k-points moved barriers and activation energies by under 1% on average, and δD's prefactor by up to twofold. Compounds' faces weren't tested so. A search can miss a lower form or route. ", "about": "As this defect travels it carries 1 Lu atom with it. A migration barrier is the highest saddle of the lowest route found on which the defect advances without end, over the lowest form that has the same atoms, which needn't lie on that route. How much it carries depends on its number too, so the activation energy adds its formation energy, with atoms taken from or given to the bulk. That is an effective energy at 300 °C, with the chemical potentials that the bulk's single defects set at the exact composition. δD is its number per area in equilibrium, with its vibrations' entropy, times its diffusion coefficient and an atom's volume, on a terrace with no steps or thermal expansion. Neither δD nor the activation energy is given where it forms for under 0.15 eV in this slab, since a face with so cheap a defect wouldn't stay as it was cut. Rates are from classical harmonic transition-state theory, with the forms in equilibrium with each other, and are poor for barriers under about 0.15 eV. All methods use r²SCAN's vibrations of all the free atoms, in which any mode under 0.7 THz counts as that, but for a saddle's unstable one. Diffusion is that of a walk on the listed hops. A hop with no prefactor of its own takes that of r²SCAN's limiting one, and a form with no vibrations of its own takes the entropy of r²SCAN's lowest. The walk's count of parallel paths can be threefold off. The temperatures stand for a working chip, an accelerated test and the hottest step in making its wiring, at zero pressure. The current's force isn't calculated here. Lengths are in Å, volumes in Å³, charges in e and moments in μB. Bader charges are rough, and are left out where the program found their basins unstable.", "search": {"about": "The potential tried the extra atom's hops, alone and in exchange with a neighbour. The defect could have at most two further misplaced atoms or empty sites, within about 5 Å, and no deeper than 1.6 Å. That width left out its displaced neighbours. It sought no saddle over 7 eV. r²SCAN screened the likely hops by single points, and refined the lowest routes by climbing-image elastic bands.", "on the potential": {"forms": 6, "elastic bands": 18}, "in r²SCAN": {"single points": 7, "relaxations": 3, "elastic bands": 2}}, "supercell": [[5.4473, -9.435, 0.0], [5.4473, 9.435, 0.0], [0.0, 0.0, 24.0]], "top layers of the clean face, in r²SCAN": {"Al": {"mean Bader charge": -0.4}, "Lu": {"mean Bader charge": 1.37}}, "forms, with energies over each method's lowest": [{"form": 1, "energy, eV": {"r²SCAN": 0.0, "PBEsol": 0.0, "RPBE": 0.0}, "in r²SCAN": {"parts": [{"part": "Lu adatom", "height over the top": 1.42, "straight beneath": "Lu, 3.1 down", "neighbours": {"Al": "6 at 3.05", "Lu": "1 at 3.09"}, "Bader charge": 1.23}], "structure": {"elements, in order": "Al16Lu8Al28Lu9", "positions": [[2.7237, 3.145, 6.5], [1.3618, 0.7863, 6.5], [4.0855, 0.7863, 6.5], [0.0, 0.0, 8.7239], [5.4473, 7.8625, 6.5], [4.0855, 5.5038, 6.5], [6.8091, 5.5038, 6.5], [2.7237, 4.7175, 8.7239], [5.4473, -1.5725, 6.5], [4.0855, -3.9313, 6.5], [6.8091, -3.9313, 6.5], [2.7237, -4.7175, 8.7239], [8.171, 3.145, 6.5], [6.8092, 0.7863, 6.5], [9.5328, 0.7863, 6.5], [5.4473, 0.0, 8.7239], [5.4473, 3.145, 8.1679], [2.7237, 1.5725, 9.2798], [2.7237, -1.5725, 8.1679], [5.4473, 6.29, 9.2798], [8.171, -1.5725, 8.1679], [5.4473, -3.145, 9.2798], [5.4473, -6.29, 8.1679], [8.171, 1.5725, 9.2798], [5.4473, 1.5778, 10.9443], [6.817, 3.93, 10.9625], [4.0776, 3.9299, 10.9624], [5.4473, 3.1464, 13.183], [2.7248, 0.0258, 15.3833], [4.0638, 2.3449, 15.3834], [1.3754, 2.351, 15.3342], [2.7288, -3.1511, 10.9624], [4.0809, -0.7888, 10.9443], [1.3591, -0.7787, 10.9624], [2.7224, -1.5732, 13.1829], [5.4472, 4.7575, 15.3345], [6.7745, 7.0564, 15.3345], [4.1201, 7.0564, 15.3342], [8.1659, -3.1511, 10.9624], [9.5356, -0.7788, 10.9624], [6.8137, -0.7888, 10.9443], [8.1721, -1.5731, 13.1829], [5.4472, -4.7017, 15.3339], [6.7863, -2.3707, 15.3834], [4.1082, -2.3706, 15.3833], [5.4473, -7.8612, 10.9499], [6.808, -5.5043, 10.9499], [4.0866, -5.5044, 10.9499], [5.4473, -6.29, 13.1596], [8.1699, 0.0258, 15.3834], [9.519, 2.3511, 15.3339], [6.8308, 2.345, 15.3834], [2.715, 1.5775, 12.5653], [0.0, -0.0006, 13.8957], [5.4473, 6.2901, 12.5331], [2.7243, 4.7179, 13.8957], [5.4473, -3.1549, 12.5652], [2.7228, -4.7169, 13.8955], [8.1796, 1.5776, 12.5652], [5.4473, 0.0, 13.6733], [5.4472, 0.0001, 16.764]]}}}, {"form": 2, "energy, eV": {"r²SCAN": 1.77, "PBEsol": 1.77, "RPBE": 1.49}, "in r²SCAN": {"parts": [{"part": "Lu adatom", "height over the top": 2.33, "straight beneath": "Al, 4.5 down", "neighbours": {"Al": "3 at 2.88"}, "moment": -0.46}]}}, {"form": 3, "energy, eV": {"r²SCAN": 1.83, "PBEsol": 1.77, "RPBE": 1.48}, "in r²SCAN": {"parts": [{"part": "Lu adatom", "height over the top": 2.39, "straight beneath": "Lu, 5.1 down", "neighbours": {"Al": "3 at 2.90"}}]}}], "hops, with energies likewise": [{"hop": 1, "from form": 2, "to form": 1, "moves": ["Lu goes 3.27 Å"], "saddle, eV": {"r²SCAN": 1.81, "PBEsol": 1.78, "RPBE": 1.53}, "r²SCAN Vineyard prefactor from form 1, THz": 6.4}, {"hop": 2, "from form": 3, "to form": 1, "moves": ["Lu goes 3.28 Å"], "saddle, eV": {"r²SCAN": 1.88, "PBEsol": 1.81, "RPBE": 1.55}, "r²SCAN Vineyard prefactor from form 1, THz": 6.9}], "directions": {"in any direction": {"the hops in one period of r²SCAN's route, each in some orientation and sense": [1, 1], "limiting hop": {"r²SCAN": 1, "PBEsol": 1, "RPBE": 1}, "migration barrier, eV": {"r²SCAN": 1.81, "PBEsol": 1.78, "RPBE": 1.53, "spread": "0.27 eV, or 16% of their mean size"}, "activation energy, with its formation, eV": {"r²SCAN": 2.32, "PBEsol": 2.22, "RPBE": 1.98, "spread": "0.34 eV, or 16% of their mean size"}, "rates": {"r²SCAN unstable mode, i THz": 0.7, "r²SCAN Vineyard prefactor from form 1, in the fixed cell, THz": 6.4, "modes too soft to be harmonic, which count as 0.7 THz, with a slightly unstable one negative": [0.7], "log10 of the passages over one such saddle each way, per second, over the number of defects in the lowest form": {"100 °C": {"r²SCAN": -11.6, "PBEsol": -11.3, "RPBE": -7.9, "spread": 3.7}, "300 °C": {"r²SCAN": -3.1, "PBEsol": -2.9, "RPBE": -0.7, "spread": 2.4}, "400 °C": {"r²SCAN": -0.7, "PBEsol": -0.5, "RPBE": 1.3, "spread": 2.0}}}, "log10 of the defect's own diffusion coefficient at 300 °C, in cm²/s": {"r²SCAN": -17.8, "PBEsol": -17.5, "RPBE": -15.3}, "log10 of δD, in cm³/s": {"100 °C": {"r²SCAN": -41.3, "PBEsol": -39.9, "RPBE": -36.6, "spread": 4.7}, "300 °C": {"r²SCAN": -30.4, "PBEsol": -29.4, "RPBE": -27.2, "spread": 3.2}, "400 °C": {"r²SCAN": -27.3, "PBEsol": -26.5, "RPBE": -24.6, "spread": 2.7}}, "limiting saddle, in r²SCAN": {"moving atoms": [{"element": "Lu", "off the straight line": 0.13, "neighbours": {"Al": "2 at 2.80, 1 at 3.15"}, "Bader charge": 0.82, "moment": -0.46}], "structure": {"elements, in order": "Al16Lu8Al28Lu9", "positions": [[2.7237, 3.145, 6.5], [1.3618, 0.7863, 6.5], [4.0855, 0.7863, 6.5], [0.0, 0.0, 8.7239], [5.4473, 7.8625, 6.5], [4.0855, 5.5038, 6.5], [6.8091, 5.5038, 6.5], [2.7237, 4.7175, 8.7239], [5.4473, -1.5725, 6.5], [4.0855, -3.9313, 6.5], [6.8091, -3.9313, 6.5], [2.7237, -4.7175, 8.7239], [8.171, 3.145, 6.5], [6.8092, 0.7863, 6.5], [9.5328, 0.7863, 6.5], [5.4473, 0.0, 8.7239], [5.4473, 3.145, 8.1679], [2.7237, 1.5725, 9.2798], [2.7237, -1.5725, 8.1679], [5.4473, 6.29, 9.2798], [8.171, -1.5725, 8.1679], [5.4473, -3.145, 9.2798], [5.4473, -6.29, 8.1679], [8.171, 1.5725, 9.2798], [5.4473, 1.5673, 10.9569], [6.8156, 3.9324, 10.9488], [4.079, 3.9324, 10.9488], [5.4474, 3.1774, 13.1674], [2.7126, -0.0006, 15.3671], [3.9621, 2.3333, 15.2007], [1.3432, 2.3406, 15.3245], [2.7258, -3.1472, 10.961], [4.0866, -0.7861, 10.9587], [1.3594, -0.7885, 10.9563], [2.7285, -1.5769, 13.1841], [5.4473, 4.6915, 15.4671], [6.7923, 7.0418, 15.348], [4.1023, 7.0418, 15.348], [8.1688, -3.1472, 10.961], [9.5352, -0.7884, 10.9563], [6.808, -0.7861, 10.9586], [8.1661, -1.5769, 13.1841], [5.4473, -4.7, 15.3288], [6.7888, -2.3778, 15.3452], [4.1059, -2.3778, 15.3452], [5.4473, -7.8676, 10.9473], [6.8095, -5.504, 10.9507], [4.0851, -5.504, 10.9507], [5.4473, -6.2866, 13.1603], [8.1821, -0.0006, 15.3671], [9.5514, 2.3406, 15.3245], [6.9324, 2.3334, 15.201], [2.7138, 1.5618, 12.5582], [0.0, -0.0185, 13.9036], [5.4473, 6.2869, 12.5845], [2.711, 4.7219, 13.8571], [5.4473, -3.1404, 12.5591], [2.7363, -4.7131, 13.8572], [8.1808, 1.5618, 12.5583], [5.4473, -0.0005, 13.8832], [5.4468, 2.3501, 17.5736]]}}}}, "for reference, copper's adatom on (111), calculated alike": {"migration barrier, eV": {"r²SCAN": 0.05, "PBEsol": 0.05, "RPBE": 0.05}, "activation energy, with its formation, eV": {"r²SCAN": 0.94, "PBEsol": 0.99, "RPBE": 0.75}}, "doubts": ["Some of these results are doubtful; see the notes after them."], "notes_on_the_results": {"doubts": ["The search found other magnetic states, lower by up to 0.02 eV in r²SCAN. Their energies are used, but their structures weren't relaxed again. r²SCAN tends to overstate metals' magnetism."]}, "run_times": ["r²SCAN relaxation of the crystal, and its stresses in each functional, in the DFT code (6 atoms): 44 s on 16 vCPUs (AMD EPYC).", "r²SCAN relaxation of the clean face in the DFT code (15 atoms): 18 s on 16 vCPUs (Intel Xeon).", "r²SCAN relaxation, 3 runs (60 to 61 atoms): 16 to 70 s each on 16 vCPUs (AMD EPYC, Intel Xeon).", "r²SCAN single point, with a search for lower electronic states, in the DFT code, 6 runs (60 to 61 atoms): 122 to 788 s each on 16 vCPUs (AMD EPYC, Intel Xeon).", "PBEsol single point, with a search for lower electronic states, in the DFT code, 6 runs (60 to 61 atoms): 63 to 282 s each on 16 vCPUs (AMD EPYC, Intel Xeon).", "RPBE single point, with a search for lower electronic states, in the DFT code, 6 runs (60 to 61 atoms): 61 to 226 s each on 16 vCPUs (AMD EPYC, Intel Xeon).", "r²SCAN vibrations in the DFT code (60 atoms): 284 s on 16 vCPUs (AMD EPYC).", "search for forms and paths on a learned potential (61 atoms): 185 s on 16 vCPUs (Intel Xeon).", "r²SCAN single points on proposed structures in the DFT code, 2 runs (61 atoms): 31 to 102 s each on 16 vCPUs (AMD EPYC, Intel Xeon).", "r²SCAN climbing-image elastic band in the DFT code, 2 runs (61 atoms): 21 to 25 s each on one H100.", "r²SCAN relaxation (61 atoms): 9 s on one H100.", "r²SCAN vibrations in the DFT code (61 atoms): 53 s on one H100.", "r²SCAN vibrations, for some of the atoms, in the DFT code (61 atoms): 2,502 s on 16 vCPUs (Intel Xeon).", "r²SCAN vibrations, for some of the atoms, in the DFT code (61 atoms): 77 s on one H100."]}